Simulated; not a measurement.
{"what": "The passage of one Cl atom through graphene with a six-atom hole (one ring).", "series": ["Non-metal atoms through graphene with a six-atom hole (one ring) (the atom changes)", "Cl atoms through openings in graphene (the opening changes)", "Cl atoms through sheets with a six-atom hole (one ring) (the sheet changes)"], "method": "Plane-wave PAW DFT in VASP 6.6.1, with Gaussian smearing of 0.05 eV, and a correction of the energy for the cell's dipole. Structures, and every value that names no other method, are from r²SCAN+rVV10 on a shifted 2×2 k-mesh, at its own lattice constant. Structures, paths and vibrations are on quicker settings (450 eV, coarser grids and softer datasets), and the values under energies are single points at 500 eV. At each minimum and top the next lower total moment was tried too. So was the next higher, if the free guest and the empty sheet have that much, if moments were opposed, or if the gap for turning a spin was under 1.2 eV. Where a low-lying state had two or more unpaired electrons on separate atoms, one start with those opposed was tried as well. The values of HSE06+D3(BJ), rev-vdW-DF2, RPBE+D3(0) are single points at those structures, from r²SCAN+rVV10's lowest spin state and any of another total within 0.4 eV, and not their own minima or saddles. D3 is added by the library dftd3, with no three-body term. Each value under energies includes the change that r²SCAN+rVV10 gave on a shifted 4×4 k-mesh. The periodic cell is neutral, with one guest, and the sheet free-standing, with no substrate or field. Spin is collinear, with no spin–orbit coupling. Energies are static, with no zero-point or thermal terms, except where they say so.", "search": "The learned potential PET-MAD-S 1.6 proposed the structures: it dropped the atom on up to ten spots of each face (or of one, where they're alike) and put it at 16 random places in the sheet, all within 3.4 Å of the defect's middle. The minima and tops given here were then relaxed in r²SCAN+rVV10, with every atom free and the cell fixed, by our own optimiser. A hop's images were roughly relaxed across it, each with a spring to its proposed place, and its saddle was then converged with no spring. A saddle's order was tested only in the guest's own vibrations. The atom was also dropped into the widest channel in r²SCAN+rVV10 itself, and straight over the potential's best landing if that lay within the sheet and no other drop had reached it. The path is the lowest over all those hops, which may be joined through copies by symmetry. Hops that looked far lower than the highest weren't climbed. No path was tried on which the atom stays behind in place of one of the sheet's, or carries one away, so a lower route may exist.", "lab_check": "This kind missed its only measured barrier: r²SCAN+rVV10 gives 4.2 eV for H through flat graphene, four times the 1.0 eV that one lab infers for it (Sun et al., arXiv:1912.09220), perhaps of another process. H's binding to graphene is within 3% of a value inferred from its lifetime on graphite, and Si's bond in graphene's vacancy within 4% of its imaged length. Six of seven observed sites or moments are right. The exception is H on h-BN, which is seen on B in a thin film, and here rests unbonded. Nothing is checked for the chalcogenides, or for a barrier at a defect.", "known_errors": "The search can miss a lower path or minimum. Two random cases that were searched again, harder and from another seed, gave the same within 1 meV, which is too few to say how often. The cell's size is still untested for atoms. The other functionals are at the main one's lattice constant, so part of their spread is strain. In graphene and h-BN, RPBE gains about 0.8 eV for each Å by which the sheet's bonds lengthen in all, which can be most of a low barrier, and rev-vdW-DF2 a third of that. ", "definitions": "A minimum counts if the guest has pulled none of the sheet's atoms from its place and lies within 4.2 Å of the defect's axis, or else only where no other was found. A landing is the lowest such one that an atom dropped from that side relaxed into, which can lie within the sheet, or any lower one on the paths at over 0.5 Å from the middle on that side, if the way from there has the same top. A barrier is the path's top over that landing, so it leaves out the energy to get away again afterwards. The binding energy is the free atom's and the empty sheet's, less that of the deepest minimum that counts, which needn't lie on the path. A height is over the sheet's middle plane, as that lies about the atom. ", "doubts": ["Some of these results are doubtful; see the notes after them."], "empty_sheet": {"cell": "C66", "lattice_constant_A": 2.456, "faces_are_alike": true, "widest_straight_channel_radius_to_the_nuclei_A": 2.92, "buckling_A": 0.0, "cell_moment_muB": 0, "largest_opposed_moments_in_the_atoms'_spheres_muB": {"r²SCAN+rVV10": [0.58, -0.58], "HSE06+D3(BJ)": [0.58, -0.58], "rev-vdW-DF2": [0.51, -0.51], "RPBE+D3(0)": [0.52, -0.52]}, "about": "It was relaxed from the lowest form that an earlier search, in our DFT code, had found from starts near the plain cut. One whose atoms have hopped to other sites could be lower.", "largest_move_as_the_opening_relaxed_A": 0.09}, "free_atom_moment_muB": {"r²SCAN+rVV10": 1.0, "HSE06+D3(BJ)": 1.0, "rev-vdW-DF2": 1.0, "RPBE+D3(0)": 1.0}, "outcome": "From above the atom relaxes as far as it does from below, so no barrier was found on the way in. What holds it back is the depth of its minimum. Another drop stopped further out, at a height of 0.6 Å and 0.2 eV higher in r²SCAN+rVV10, and the hop in from there wasn't climbed. In r²SCAN+rVV10 the opening holds the atom 3.2 eV more tightly than the perfect sheet's face does, so getting away costs more than passing.", "energies": {"barrier_from_above_eV": {"r²SCAN+rVV10": 0.0}, "binding_energy_eV": {"r²SCAN+rVV10": 4.08, "HSE06+D3(BJ)": 4.18, "rev-vdW-DF2": 4.55, "RPBE+D3(0)": 4.15}, "deepest_minimum_over_half_a_molecule_of_Cl₂_eV": {"r²SCAN+rVV10": -2.79, "HSE06+D3(BJ)": -2.86, "rev-vdW-DF2": -3.13, "RPBE+D3(0)": -2.85}, "deepest_minimum_over_an_adatom_on_the_perfect_sheet_eV": {"r²SCAN+rVV10": -3.2, "HSE06+D3(BJ)": -3.5, "rev-vdW-DF2": -3.48, "RPBE+D3(0)": -3.16}}, "agreement": {"binding_energy": "The 4 functionals span 0.47 eV (12% of r²SCAN+rVV10's value), and agree on the sign."}, "landing_from_above": {"height_A": 0.01, "nearest_neighbours_A": {"C": [1.73]}, "moment_in_the_guest's_paw_sphere_muB": 0.01, "guest_bader_charge_e": -0.09, "largest_move_of_a_sheet_atom_A": 0.05, "cell_moment_muB": {"r²SCAN+rVV10": 1.0, "HSE06+D3(BJ)": 1.0, "rev-vdW-DF2": 1.0, "RPBE+D3(0)": 1.0}, "largest_opposed_moments_in_the_atoms'_spheres_muB": {"r²SCAN+rVV10": [0.57, -0.56], "HSE06+D3(BJ)": [0.57, -0.56], "rev-vdW-DF2": [0.51, -0.5], "RPBE+D3(0)": [0.52, -0.51]}}, "held_in_the_widest_channel": {"about": "In r²SCAN+rVV10 on the quicker settings, with the atom held at the height at which that is narrowest, and all else roughly relaxed on a spring. It needn't be a minimum or a saddle.", "over_the_free_atom_eV": -1.81}, "structures": {"about": "Cartesian positions in Å, from r²SCAN+rVV10, of the guest and then of 24 of the sheet's atoms about its way.", "cell": [[14.737, 0.0, 0.0], [-7.368, 12.762, 0.0], [0.0, 0.0, 14.0]], "empty": ["C -1.22 3.55 0.00", "C 0.00 2.92 0.00", "C 2.46 -2.83 0.00", "C 3.69 -3.55 0.00", "C 2.53 -1.46 0.00", "C 2.53 1.46 0.00", "C 3.68 0.71 0.00", "C 1.22 3.55 0.00", "C 2.46 2.83 0.00", "C 3.68 -0.71 0.00", "C 4.92 -1.42 0.00", "C 4.92 1.42 0.00", "C 3.69 3.55 0.00", "C -3.68 0.71 0.00", "C -1.23 -4.97 0.00", "C -2.46 -2.83 0.00", "C -1.22 -3.55 0.00", "C -3.68 -0.71 0.00", "C -2.53 -1.46 0.00", "C -2.53 1.46 0.00", "C -2.46 2.83 0.00", "C 1.23 -4.97 0.00", "C 0.00 -2.92 0.00", "C 1.22 -3.55 0.00"], "landing_from_above": ["Cl 0.99 -0.58 0.01", "C -1.22 3.55 0.00", "C 0.00 2.93 0.01", "C 2.46 -2.83 0.01", "C 3.69 -3.54 0.00", "C 2.49 -1.44 0.01", "C 2.52 1.45 0.01", "C 3.68 0.72 0.01", "C 1.23 3.54 0.01", "C 2.46 2.83 0.01", "C 3.68 -0.72 0.00", "C 4.91 -1.42 0.00", "C 4.92 1.42 0.00", "C 3.69 3.54 0.01", "C -3.69 0.71 -0.01", "C -1.22 -4.97 0.00", "C -2.45 -2.83 0.00", "C -1.21 -3.54 0.00", "C -3.69 -0.71 -0.01", "C -2.54 -1.46 -0.01", "C -2.53 1.46 -0.01", "C -2.46 2.83 0.00", "C 1.23 -4.98 0.01", "C 0.02 -2.92 0.01", "C 1.23 -3.56 0.01"]}, "notes_on_the_results": {"doubts": ["1 of the proposed minima didn't relax in DFT, and could be lower."]}, "run_times": ["r²SCAN+rVV10 relaxations of the perfect sheet's unit in VASP, at eight lattice constants (2 atoms): 292 s on 8 vCPUs (AMD EPYC).", "r²SCAN+rVV10 relaxation in VASP, with any trials of other spin states, 9 runs (66 to 67 atoms): 2,038 to 22,663 s each on 16 vCPUs (AMD EPYC, Intel Xeon).", "a search for resting places and paths, by the learned potential PET-MAD-S 1.6 (67 atoms): 117 s on 8 vCPUs (AMD EPYC).", "r²SCAN+rVV10 relaxation of one image across its path, in VASP (67 atoms): 5,864 s on 16 vCPUs (AMD EPYC).", "single points in VASP, with any trials of other spin states, by r²SCAN+rVV10, rev-vdW-DF2, RPBE+D3(0), 2 runs (66 to 67 atoms): 6,444 to 9,558 s each on 16 vCPUs (AMD EPYC).", "single points in VASP, with any trials of other spin states, by r²SCAN+rVV10, HSE06+D3(BJ), 2 runs (66 to 67 atoms): 2,584 to 2,609 s each on 32 vCPUs (AMD EPYC).", "single points in VASP, with any trials of other spin states, by r²SCAN+rVV10, rev-vdW-DF2, RPBE+D3(0), 2 runs (1 to 2 atoms): 192 to 544 s each on 8 vCPUs (AMD EPYC).", "single points in VASP, with any trials of other spin states, by r²SCAN+rVV10, HSE06+D3(BJ), 2 runs (1 to 2 atoms): 138 to 360 s each on 8 vCPUs (AMD EPYC, Intel Xeon).", "single points in VASP, with any trials of other spin states, by r²SCAN+rVV10 (1 atoms): 139 s on 8 vCPUs (AMD EPYC).", "r²SCAN+rVV10 relaxation in VASP, with any trials of other spin states (2 atoms): 203 s on 8 vCPUs (Intel Xeon)."]}